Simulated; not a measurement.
{"formula": "Ti4Ta2Nb2W", "space_group": "P-1", "property": "Bader charges", "method": {"name": "r²SCAN, with Bader's analysis of the density", "program": "our DFT code", "known_error": "In our tests on over 100 crystals, our DFT code's and VASP's mean charges of an element differed by 0.01 e in the median, and by about 0.3 e at most, in perchlorates, where our DFT code's match a calculation with all the electrons."}, "notes": ["A Bader charge is not an oxidation state: in a salt it's usually smaller, and in an alloy it also counts how the atoms share the space.", "Our own script averages the atoms' charges, and gives any maximum of the density on a bond between two like atoms of a non-metal or metalloid to those atoms.", "Electrons between the atoms, as in an electride, count as an atom's unless the density has a maximum there.", "The values leave out spin–orbit coupling."], "values": {"mean_charges_e": {"Ti": 0.88, "Ta": -0.45, "Nb": -0.46, "W": -1.72}, "mean_basin_volumes_Å3": {"Ti": 12.3, "Ta": 20.7, "Nb": 20.7, "W": 24.2}}, "structure": {"cell": {"a": 5.401, "b": 5.414, "c": 5.395, "alpha": 95.24, "beta": 94.46, "gamma": 94.45}, "sites": [["Ti", "2i", 0.2212, 0.8942, 0.5831], ["Ti", "2i", 0.422, 0.7748, 0.1019], ["Ta", "2i", 0.1023, 0.4241, 0.7746], ["Nb", "2i", 0.3281, 0.327, 0.3312], ["W", "1a", 0, 0, 0]], "relaxed_in": "r²SCAN", "starting_structure": "a calculated one from the Alexandria database"}, "ground_state": {"method": "r²SCAN", "program": "our DFT code", "energy_above_hull_meV_per_atom": 54, "magnetic_order": "none"}, "run_times": {"this_property": ["Our DFT code, r²SCAN single point with Bader charges (9 atoms, 600 k-points): 29 s on 16 vCPUs (AMD EPYC)."]}}